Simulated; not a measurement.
{"formula": "Nb2C", "space_group": "Pnma", "property": "relaxed structure and ground state", "method": {"name": "r²SCAN0", "program": "dft", "in_general": "The crystal is relaxed with density functional theory in a plane-wave PAW code, using r²SCAN0, a hybrid of r²SCAN with a quarter of exact exchange, with spin. DFT starts from a learned potential's guess (PET-MAD or PET-OMat) where that lies near the starting structure, and from the starting structure too where the guess goes far. A few collinear magnetic orders are tried wherever a moment survives, and the relaxation keeps the starting symmetry unless such an order lowers it. All this is at 0 K, for perfectly ordered crystals, without zero-point energy, spin–orbit coupling, a Hubbard U or long-range dispersion forces. Here r²SCAN relaxes each crystal first and searches its magnetic orders. r²SCAN0 then relaxes it again on a coarser k-mesh, and its energy is corrected to the usual mesh by the change that r²SCAN shows between the two. In HSE06, where we tested it, that leaves an error of about 2 meV per atom in an insulator, and up to 20 in a metal. Where both functionals give a crystal no moments and a gap of over 0.15 eV, and r²SCAN shows that the coarser mesh displaces its structure, that is corrected in the same way.", "caveats": ["This is the form with its C ordered in Pnma. Other orderings have been reported."]}, "notes": ["r²SCAN0 began from r²SCAN's result, and ran on a coarser k-mesh. Its energy is corrected to the usual mesh by the change that r²SCAN shows between the two, which in a metal leaves it uncertain by 5 to 20 meV per atom."], "values": {"volume_Å3_per_atom": 13.84, "density_g_per_cm3": 7.91, "formation_energy_eV_per_atom": -0.727, "band_gap_eV": 0.0, "magnetic_order": "none"}, "structure": {"cell": {"a": 10.926, "b": 3.066, "c": 4.958}, "sites": [["Nb", "4c", 0.047, 0.25, 0.2449], ["Nb", "4c", 0.2029, 0.25, 0.733], ["C", "4c", 0.376, 0.25, 0.4886]], "relaxed_in": "r²SCAN0", "starting_structure": "a calculated one from the Materials Project", "before_relaxation": {"space_group": "Pnma", "cell": {"a": 11.036, "b": 3.106, "c": 4.992}, "sites": [["Nb", "4c", 0.0463, 0.25, 0.2464], ["Nb", "4c", 0.203, 0.25, 0.7335], ["C", "4c", 0.3755, 0.25, 0.4896]]}}, "notes_on_the_results": {"notes": ["Relaxed Nb₂C: space group Pnma, 12 atoms in the primitive cell, 13.84 Å³ per atom, 7.91 g/cm³", "Neighbours: Nb1 has 3 C (2 at 2.16 and 1 at 2.20 Å) and 12 Nb at 2.96 to 3.13 Å. Nb2 has 3 C (2 at 2.17 and 1 at 2.25 Å) and 12 Nb at 2.96 to 3.13 Å. C has 6 Nb at 2.16 to 2.25 Å [CNb₆ octahedron].", "Formation energy: −0.727 eV per atom, from bcc Nb (space group Im-3m) and graphite (space group P6_3/mmc).", "Magnetism: no moments. No lower state with moments came from a search in r²SCAN, or from a start with high spins in r²SCAN0.", "r²SCAN had relaxed the crystal to 14.07 Å³ per atom.", "Band gap (r²SCAN0): none, so it is a metal."]}, "run_times": {"this_calculation": ["r²SCAN single point, 6 runs (12 atoms): from 9 s (216 k-points, light settings) to 18 s (480 k-points) on 4 vCPUs, summing to 78 s.", "r²SCAN single point (12 atoms, 560 k-points): 8 s on 16 vCPUs (AMD EPYC).", "r²SCAN relaxation (12 atoms, 240 k-points, 5 steps): 8 s on 16 vCPUs (AMD EPYC).", "r²SCAN0 single point, 3 runs (12 atoms, 80 k-points): from 1.7 min to 4.2 min (spin-polarised) on 16 vCPUs (AMD EPYC), summing to 9.1 min.", "r²SCAN0 relaxation (12 atoms, 80 k-points, 7 steps): 16 min on 16 vCPUs (Intel Xeon).", "Together these used 6.8 vCPU-hours."]}}